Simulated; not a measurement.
{"formula": "Hf3SiO8", "space_group": "I-42m", "property": "point defect", "of": {"defect": "Hf on Si's site"}, "method": {"name": "DD-RSH-CAM supercell at one k-point, with the atoms held where r²SCAN left them after a search in PBEsol, and corrected for its size", "program": "VASP 6.6.1, with our DFT code for the band gap and the permittivities, and pydefect 0.10.1 for the correction", "known_error": "This sort of defect wasn't checked systematically, but donors' levels deeper than 0.1 eV were 0.4 eV from measured ones on average, and anion vacancies' 0.2 eV."}, "notes": ["Charges from +4 to −2 were calculated, in a supercell of 96 atoms whose images lie 9.9 Å apart. There, at one mean-value k-point, away from Γ, VASP relaxed 19 defect structures with PBEsol, and then, with r²SCAN, the best at each charge that the defect held. A relaxation stops, often at its first step in the second functional, once it is predicted to gain under 4 meV more in the first or 8 meV in the second, and that gain is counted. One that runs out of steps may have up to 50 meV left. The size correction (after Kumagai and Oba) uses a static permittivity of 15 to 22 by axis.", "VASP then ran DD-RSH-CAM on four of the defect's structures and on the perfect cell, with the atoms held. Those are the states that were stable in r²SCAN or might become so, and the hybrid hasn't tested any other charge. The valence-band top is the perfect cell's highest level, moved by r²SCAN's step from its k-point to the true top, and the gap of 7.5 eV is DD-RSH-CAM's by our DFT code. These values leave out spin–orbit coupling, which hardly changes the ground state's gap. DD-RSH-CAM's share of exact exchange falls from 100% at short range to 23% at long range, which is the inverse of the crystal's electronic permittivity, and is half way between at 0.3 Å. Where a band edge is made of d levels whose shell isn't full, DD-RSH-CAM's gap can be far too wide: by 1 to 3 eV in the monoxides from MnO to NiO (Liu et al., 2020, J. Phys.: Condens. Matter 32, 015502). In our tests it is 0.7 eV too wide in TiO₂, whose shell is empty, and in LiCoO₂, whose cobalt has no moment, it is 6.5 eV where HSE06 gives 4.2.", "Where Hf has a partly filled d or f shell, its levels are less sure, since its structures and spins are r²SCAN's, and a hybrid too can misplace such a shell.", "An electron that might trap itself beside it wasn't sought. This Hf has no valence electron left to give once the defect's charge is 0, so at +2 the further holes are on the host's atoms, some of which may have formed a new bond. Only the nearest neighbours are listed, so longer bonds may be left out.", "The remaining notes are on the crystal's structure and ground state.", "The gap in r²SCAN is typically 20 to 30% too narrow, by our tests."], "caution": "Some of these results are doubtful; see the notes after them.", "values": {"host_band_gap_eV": 7.52, "stable_charges": null, "transition_levels": [{"charges": "+2/+1", "above_valence_band_eV": null, "below_conduction_band_eV": null}, {"charges": "+1/0", "above_valence_band_eV": null, "below_conduction_band_eV": null}, {"charges": "0/-2", "above_valence_band_eV": null, "below_conduction_band_eV": null}]}, "structure": {"cell": {"a": 4.934, "c": 10.405}, "sites": [["Hf", "2a", 0, 0, 0], ["Hf", "4d", 0, 0.5, 0.25], ["Si", "2b", 0, 0, 0.5], ["O", "8i", 0.19, 0.19, 0.1614], ["O", "8i", 0.2026, 0.2026, 0.4162]], "relaxed_in": "r²SCAN", "starting_structure": "an ordered model of a disordered alloy, made by putting other elements into a structure from the Materials Project or the Crystallography Open Database and relaxing it with the learned potential PET-OMat"}, "ground_state": {"method": "r²SCAN", "program": "our DFT code", "energy_above_hull_meV_per_atom": 58, "magnetic_order": "none"}, "notes_on_the_results": {"notes": ["The study in r²SCAN has these doubts. At a charge of −2, but for the move of the conduction-band bottom to HSE06's, electrons are bound hardly more deeply than in the perfect crystal, if at all, and may lie on the host. So that charge isn't counted. A hole traps itself beside it by 0.59 eV, and in the perfect crystal by 0.67 eV, so the defect hardly binds it, and the energy and levels at a charge of +1 aren't counted. Whether a charge more negative than 0 is stable isn't known, since that turns on an energy that this method can't give. The hybrid ran only on its structures, so a level beside a charge of +1 and −2 isn't settled here either.", "As the Fermi level rises through the gap, the defect's charge seems to go from +2 to +1, then 0, then −2. (+2/+1) isn't settled, and came out 1.05 eV above the valence-band top and 6.47 eV below the conduction-band bottom. (+1/0) isn't settled, and came out 1.20 eV above the valence-band top and 6.32 eV below the conduction-band bottom. (0/−2) isn't settled: at a charge of −1, its hole might trap itself in so polar a crystal, and no distortion that would trap it was calculated. Whatever that state's energy, the charges 0 and −2 cross 6.73 eV above the valence-band top and 0.79 eV below the conduction-band bottom. The charge of 0 may not be stable at all, since the state at a charge of −1 may lie lower.", "Counting from the valence-band top, the study from r²SCAN's energies, in HSE06's gap of 6.3 eV, has (+1/0) at 0.59 eV; (0/−2) unsettled at 5.90 eV. That puts (+1/0) 5.73 eV below HSE06's conduction-band bottom. That study's energy at a charge of +1 isn't plain r²SCAN's, whose self-interaction tends to spread a carrier. The trapped hole's energy is taken from its orbital, as calculated in the same structure without that carrier. Not all of that study's levels are settled.", "At a charge of 0, it has 4 O at 1.97 Å, where Si had 4 O at 1.66 Å. At a charge of +1, with one unpaired electron and 62% of the atoms' spin on one O, it has 4 O at 1.97 Å, where Si had 4 O at 1.66 Å. At a charge of −2, it has 6 O at 1.98 to 2.38 Å, where Si had 4 O at 1.66 Å. At a charge of +2, it has 6 O at 1.91 to 2.16 Å, where Si had 4 O at 1.66 Å, and lies 0.4 Å off the site, and 2 O atoms have moved 0.8 Å off their sites.", "At a charge of +2, DD-RSH-CAM leaves a force of 1.0 eV/Å, net of any in the perfect cell, on an atom, so that state might gain up to some tenths of an eV by relaxing. With self-interaction taken out, the study in r²SCAN traps a hole 0.59 eV from the valence-band top, at a charge of +1. Methods can differ by half an eV or more on such a carrier, even on one structure."]}, "run_times": {"this_property": ["Our DFT code, r²SCAN DFPT permittivity and Born charges with their ground state (12 atoms, 75 k-points, further k-points of its own for the field's response): 8 s on 4 vCPUs (AMD EPYC).", "Our DFT code, RPA@r²SCAN dielectric matrix at one q-point with its ground state (12 atoms, 9 k-points, 1,137 empty bands, 150 eV screening cutoff): 31 s on 16 vCPUs (AMD EPYC).", "Our DFT code, DD-RSH-CAM single point (12 atoms, 75 k-points): 32 s on 16 vCPUs (AMD EPYC).", "Our DFT code, DD-RSH-CAM's screened stand-in single point with band energies (12 atoms, 75 k-points, bands at 5 k-points): 54 s on 16 vCPUs (AMD EPYC).", "Our DFT code, HSE06 single point with band energies (12 atoms, 75 k-points, bands at 5 k-points): 48 s on 16 vCPUs (AMD EPYC).", "Our DFT code, r²SCAN single point with band energies (12 atoms, 147 k-points, bands at 4 k-points): 10 s on 4 vCPUs (AMD EPYC).", "Our DFT code, r²SCAN DFPT Γ-point phonons, permittivity and Born charges with their ground state (12 atoms, 75 k-points, further k-points of its own for the field's response): 17 s on 16 vCPUs (AMD EPYC).", "pydefect, finite-size charge corrections, 26 runs: 2 to 5 s each on 4 vCPUs, summing to 63 s.", "Its runs, timed or not, include those on the perfect crystal, and the semilocal search for the defect's structures."]}}